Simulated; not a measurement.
{"formula": "Tl4CeTe4", "space_group": "C2/m", "property": "effective masses", "method": {"name": "r²SCAN+rVV10 without spin–orbit coupling or phonons, as the bare bands' conductivity masses, averaged over each edge's carriers at 300 K", "program": "The DFT code and BoltzTraP2 26.3.1"}, "notes": ["A carrier's mass is the harmonic mean over directions.", "The distance to the next band is the least at one k-point, among the states within 0.1 eV of the edge.", "A density-of-states mass gives the effective density of states at 300 K, and can lie under the conductivity mass where a band isn't parabolic.", "Spin–orbit coupling on its heavy atoms can change the masses markedly.", "Values are capped at 50 mₑ. A heavier mass is only rough, and the interpolation's noise can make it far too light.", "Coordinates of k are in the reciprocal axes of the conventional cell.", "The remaining notes are on the crystal's structure and ground state.", "r²SCAN leaves the 4f electron of trivalent Ce at the Fermi level, which can make an insulator a metal. A partly filled 4f shell has several states in r²SCAN, and a calculation can end in one that is up to 0.1 eV per atom above the lowest.", "With spin–orbit coupling a gap in r²SCAN+rVV10 is usually too narrow, so it needn't be nearer the real one than the gap without."], "caution": "Some of these results are doubtful; see the notes after them.", "values": {"electron_mass_mₑ": "over 50", "electron_masses_by_direction_mₑ": {"along b": 20, "at 7° from a": "over 50", "at 7° from the normal to the ab plane": "over 50"}, "electron_density_of_states_mass_mₑ": 31, "effective_density_of_conduction_states_at_300_K_per_cm3": 4.4e+21, "conduction_bottom_at": "zone-boundary point k = (0.5, 0.5, 0)", "distance_to_the_next_conduction_band_eV": 0.0, "hole_mass_mₑ": 0.84, "hole_masses_by_direction_mₑ": {"along b": 0.41, "at 19° from a": 1.0, "at 19° from the normal to the ab plane": 6.6}, "hole_density_of_states_mass_mₑ": 1.8, "effective_density_of_valence_states_at_300_K_per_cm3": 6.3e+19, "valence_top_at": "near k = (0.12, 0, −0.39)", "distance_to_the_next_valence_band_eV": 0.19}, "structure": {"cell": {"a": 14.636, "b": 4.586, "c": 10.932, "beta": 119.53}, "sites": [["Tl", "4i", 0.1862, 0, 0.7519], ["Tl", "4i", 0.4251, 0, 0.5962], ["Ce", "2a", 0, 0, 0], ["Te", "4i", 0.1746, 0, 0.3059], ["Te", "4i", 0.387, 0, 0.064]], "relaxed_in": "r²SCAN+rVV10", "starting_structure": "a calculated one from the Alexandria database"}, "ground_state": {"method": "r²SCAN+rVV10", "program": "dft", "energy_above_hull_meV_per_atom": 47, "magnetic_order": "none"}, "notes_on_the_results": {"notes": ["The conduction band comes within 0.02 eV of its bottom at a point near k = (0.12, 0, −0.39) too.", "Electrons, whose edge lies at the zone-boundary point k = (0.5, 0.5, 0): 19.5 mₑ along b, 140 at 7° from a and 970 at 7° from the normal to the ab plane, with a harmonic mean of 51. Their band comes within 0.02 eV of that edge at a point near k = (0.12, 0, −0.39), where the gap counts as direct. Their density-of-states mass, with all bands and valleys, is 31.1 mₑ. At the edge's own wavevector, the next band lies 0.03 eV higher. Among the states within 0.1 eV of the edge, that vertical distance falls to zero.", "HSE06 puts the conduction bottom near k = (0, 0.44, 0.5), so the electrons' masses may differ from these.", "HSE06 puts the valence top near k = (0.12, 0, −0.33), so the holes' masses may differ from these.", "The conduction band may be cerium's 4f, which r²SCAN misplaces.", "A check of the slopes at some points suggests that the interpolation makes the electrons about 9% too heavy.", "The remaining notes are on the crystal's structure and ground state.", "In r²SCAN+rVV10, a gap as narrow as this crystal's is often half the real one, or less.", "Its Ce comes out tetravalent, with no moment, which is doubtful in a compound without N, O, F or Cl: in our tests Ce was trivalent in all 30 such compounds that had a gap and a measured structure, though most of their formulas ask for that. So the real crystal, if it exists, may have moments on Ce, and then a narrower gap or none, whatever the method's usual error."], "on_the_method": {"known_error": "We have no test on bands as narrow as its electrons', whose masses depend strongly on the functional, and whose real carriers often hop as small polarons."}}, "run_times": {"this_property": ["r²SCAN+rVV10 single point with band energies, 5 runs (9 atoms, 81 k-points): from 10 s (bands at 55 k-points) to 19 s (bands at 275 k-points) on 16 vCPUs (AMD EPYC), summing to 74 s.", "r²SCAN+rVV10 single point with band energies (9 atoms, 81 k-points, bands at 2 k-points): 13 s on 4 vCPUs (Intel Xeon).", "BoltzTraP2, band interpolation and Boltzmann transport (9 atoms, 10 bands, 557 irreducible k-points): 7 s on 4 vCPUs (AMD EPYC).", "Together these used 21 vCPU-minutes."]}}